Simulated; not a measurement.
{"formula": "Ba(OH)I", "space_group": "Pnma", "property": "point defect", "of": {"defect": "N on O's site"}, "method": {"name": "r²SCAN+rVV10 supercell at one k-point, searched from several starting structures in PBEsol, relaxed in VASP, given its energies by single points in our DFT code, corrected for its size, and set against HSE06's band edges", "program": "VASP 6.6.1 for the supercells' structures, with our DFT code for their energies, our DFT code for the band edges and the permittivity, and pydefect 0.10.1 for the correction", "known_error": "Twenty-four acceptors' levels were 0.26 eV from measured ones on average, and mostly too deep; formation energies were 0.5 eV off for Schottky and Frenkel pairs, nearly all in halides, and a like calculation of neutral oxygen vacancies was 0.8 eV off. All those tests but the oxygen vacancies' had VASP's energies for the supercells, and not our DFT code's. The cells weren't relaxed again in our DFT code, which would usually change the energies only slightly. A capture's relaxation and emission peak are more sensitive to that."}, "notes": ["Charges from +3 to −1 were calculated, in a supercell of 64 atoms whose images lie 12.0 Å apart. There, at one mean-value k-point, away from Γ, VASP relaxed 19 defect structures with PBEsol, and then, with r²SCAN+rVV10, the best at each charge that the defect held. A relaxation stops, often at its first step in the second functional, once it is predicted to gain under 4 meV more in the first or 8 meV in the second, and that gain is counted. One that runs out of steps may have up to 50 meV left. The size correction (after Kumagai and Oba) uses a static permittivity of 7.2 to 9.9 by axis.", "The remaining notes are on the crystal's structure and ground state.", "The gap in r²SCAN+rVV10 is typically 20 to 30% too narrow, by our tests.", "With spin–orbit coupling a gap in r²SCAN+rVV10 is usually too narrow, so it needn't be nearer the real one than the gap without."], "values": {"host_band_gap_eV": 5.27, "stable_charges": null, "transition_levels": [{"charges": "+2/+1", "above_valence_band_eV": null, "below_conduction_band_eV": null}, {"charges": "+1/0", "above_valence_band_eV": 1.62, "below_conduction_band_eV": 3.65}, {"charges": "0/-1", "above_valence_band_eV": 2.65, "below_conduction_band_eV": 2.62}], "formation_energy_with_fermi_level_at_valence_band_top_eV": {"+3": null, "+2": null, "+1": null, "0": 3.24, "-1": 5.89}, "formation_energy_with_fermi_level_in_mid_gap_eV": 3.24, "growth_for_these_energies": {"favours_the_defect": "most", "chemical_potentials_from_elements_at_0_K_eV": {"N": -1.03, "O": -2.81}, "in_equilibrium_with": ["H₂ gas at 1000 K and 1 bar", "N₂ gas at 1000 K and 1 bar", "solid Ba₂OI₂ from the Materials Project"]}, "unpaired_electrons": {"+2": null, "+1": null, "0": 1, "-1": 0}, "capture_of_a_carrier": {"charge_before": -1, "captures": "hole", "zero_phonon_line_eV": 2.65, "relaxation_energy_eV": 0.8, "mean_phonon_energy_meV": 31, "huang_rhys_factor": null, "classical_barrier_to_nonradiative_capture_eV": null, "emission_peak_if_radiative_eV": 1.85, "emission_width_at_300_K_eV": 0.51}}, "structure": {"cell": {"a": 7.981, "b": 4.481, "c": 11.002}, "sites": [["Ba", "4c", 0.1884, 0.25, 0.0813], ["O", "4c", 0.3676, 0.25, 0.4646], ["H", "4c", 0.285, 0.25, 0.4005], ["I", "4c", 0.4695, 0.25, 0.8195]], "relaxed_in": "r²SCAN+rVV10", "starting_structure": "a calculated one from the Materials Project"}, "ground_state": {"method": "r²SCAN+rVV10", "program": "our DFT code", "energy_above_hull_meV_per_atom": 0, "magnetic_order": "none"}, "notes_on_the_results": {"notes": ["Aligned by the mean electrostatic potential, HSE06's valence-band top lies 0.43 eV below r²SCAN+rVV10's, and its conduction-band bottom 0.15 eV above r²SCAN+rVV10's, whose gap is 4.70 eV with the supercell's settings. These values leave out spin–orbit coupling, which narrows the ground state's gap by 0.28 eV. Unless it is said below, a deep level stays put while those edges move, so its depth changes by that edge's shift.", "The formation energies and levels are from single points in our DFT code with r²SCAN+rVV10, at the same k-point, on the structures that VASP relaxed: the perfect cell's and the defect's at charges of +3, +2, +1, 0 and −1. The elements' energies are our DFT code's too, as the chemical potentials are. The structures, the spins, the orbitals that decide which states count and the relaxation that follows a capture are VASP's. So are r²SCAN's own gap and band edges above, and the energy by which the perfect crystal traps a carrier, which therefore compares only roughly with the energies here.", "At a charge of −1, it has 1 H at 1.03 Å, where O had 1 H at 0.97 Å. At a charge of 0, with one unpaired electron and 88% of the atoms' spin on one N, it has 1 H at 1.03 Å, where O had 1 H at 0.97 Å. At a charge of +1, it has 1 H at 1.03 Å, where O had 1 H at 0.97 Å, and lies 0.7 Å off the site, and 2 H atoms have moved 1.4 to 1.6 Å off their sites. At a charge of +2, with one unpaired electron and 70% of the atoms' spin on one N, it has 1 H at 1.04 Å, where O had 1 H at 0.97 Å, and lies 0.7 Å off the site, and one H atom has moved 1.9 Å towards the defect's site.", "At a charge of +3 it or the atoms near it can rearrange, but the best such structure that was found didn't come out stable: it has 1 H at 1.04 Å, where O had 1 H at 0.97 Å, and lies 2.3 Å off the site, and one I atom has moved 2.7 Å towards the defect's site.", "At a charge of −1 the defect can capture a hole from the valence-band top, which frees 2.65 eV. The atoms then move, by 4.0 amu^½ Å in mass-weighted distance, and give 0.80 eV to phonons, so the emission peaks at 1.85 eV. Of that relaxation, 0.29 eV is the correction for the cell's size, mostly for the ions' polarisation beyond it. The motion and its forces are only those within the cell. By the forces that set off that motion, the phonons' mean energy is 31 meV. That makes the band 0.37 eV wide at half its height in the cold, and 0.51 eV at 300 K. The classical barrier to capture and the Huang–Rhys factor are too sensitive to the small forces that were left on the initial structure to be given. Any error in HSE06's gap passes into these energies. Stiff modes rule the phonons' mean energy, so a Huang–Rhys factor made from it would be a lower bound. The hole is taken from its band's edge, though by this method it first traps itself in this crystal, by 0.57 eV, which would lower the zero-phonon line by as much. In our tests in GaN, this method's emission peaks were 0.15 to 0.9 eV too low.", "H₂, I₂, N₂ and O₂ are taken as no richer than at 1000 K and 1 bar, and all else is at 0 K.", "The size correction reaches 1.8 eV, so the energy at a charge of +3 is less sure. By this method, the last hole at a charge of +2 is bound hardly more deeply, if at all, than one that traps itself in the perfect crystal, which gains 0.57 eV with its self-interaction avoided. So it may belong or pass to the host, and that charge may not be stable. Only the nearest neighbours are listed, so longer bonds may be left out. HSE06 often makes so wide a gap too narrow, by a few tenths of an eV or, in the widest, by over 2 eV, so levels may lie further from one edge or both than is given, and one just inside the true gap may be missed. The edges' error also passes into the formation energies of charged states, and of those with a shallow or localised carrier.", "With two or more holes, this defect may have a lower structure than the search found, since the atoms around it can then bond or move in more ways than were tried. So the values that this is likeliest to change aren't given, and the others are for the structures that were found."]}, "run_times": {"this_property": ["Our DFT code, r²SCAN single point, 2 runs (16 atoms): 10 s (30 k-points) and 23 s (108 k-points) on 4 vCPUs (AMD EPYC).", "Our DFT code, r²SCAN single point with band energies (16 atoms, 30 k-points, bands at 66 k-points): 23 s on 16 vCPUs (Intel Xeon).", "Our DFT code, r²SCAN single point with band energies, 2 runs (16 atoms, 30 k-points): 13 s (bands at 6 k-points) and 14 s (bands at 9 k-points) on 4 vCPUs (AMD EPYC).", "Our DFT code, HSE06 single point with band energies (16 atoms, 20 k-points, bands at 2 k-points): 66 s on 16 vCPUs (AMD EPYC).", "Our DFT code, r²SCAN single point with band energies (16 atoms, 72 k-points, bands at 4 k-points): 18 s on 4 vCPUs (Intel Xeon).", "Our DFT code, r²SCAN DFPT Γ-point phonons, permittivity and Born charges with their ground state (16 atoms, 30 k-points, further k-points of its own for the field's response): 44 s on 16 vCPUs (AMD EPYC).", "pydefect, finite-size charge corrections, 22 runs: 2 to 4 s each on 4 vCPUs (AMD EPYC), summing to 56 s.", "Our DFT code, r²SCAN+rVV10 single point, 6 runs (64 atoms, 1 k-point): from 35 s (charged cell) to 2.8 min (spin-polarised) on 4 vCPUs (Intel Xeon), summing to 7.7 min.", "Our DFT code, r²SCAN+rVV10 single point with band energies (16 atoms, 72 k-points, bands at 4 k-points): 48 s on 4 vCPUs (Intel Xeon).", "Its runs, timed or not, include those on the perfect crystal, and any on an element, but not those behind its hull of competing phases."]}}